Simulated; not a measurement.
{"series": "B in place of Si, at charge -1, at the grain boundaries of Si (diamond)", "what_changes": "the boundary", "about": "These values are gathered from the members' own records, and the series may have further members that aren't given here. A pair of members is compared in the methods that have both. The methods disagree on it if two put it in opposite orders, each by more than any stated margin, and it's otherwise too close to tell if one is within that margin. Signs are counted likewise. A percentage is null where the mean size is within the margin. Agreement between methods doesn't show that they're right.", "quantities": [{"quantity": "segregation energy, in eV: the guest's lowest form at the boundary less its lowest in the bulk, so negative where it's bound", "methods_and_checks": ["r²SCAN relaxations, from a learned potential's search, with the other methods as single points on those structures, scaled to their own lattices. They're at 0 K, with one guest in a small periodic cell. DD-PBE0 is the dielectric-dependent hybrid, with 8.5% of exact exchange, from r²SCAN's ε∞ of the crystal. A guest is kept to its named sort of site, in the bulk too, though it may prefer another. In our tests on 11 cases in semiconductors, twice the area moved the lowest segregation energy by 0.02 eV on average (5% of the mean size, and at most 0.15 eV). Harder searches on other potentials found a form over 0.05 eV lower, in the bulk or at the boundary, in none of 20 random cases. Too few measurements could be compared to pass or fail our segregation energies in semiconductors. The mean error of r²SCAN was 0.62 eV for 3 enthalpies in polycrystalline Si (52% of their size, with all of ours too weakly bound). The median of three of our higher-energy boundaries stood for a polycrystal."], "members": [{"member": "Σ3 (111)[1-10] symmetric tilt boundary", "r²SCAN": 0.02, "HSE06": 0.01, "DD-PBE0": 0.01, "PBEsol": 0.01}, {"member": "Σ9 (221)[1-10] symmetric tilt boundary", "r²SCAN": -0.18, "HSE06": -0.19, "DD-PBE0": -0.18, "PBEsol": -0.15}, {"member": "Σ5 (310)[001] symmetric tilt boundary", "r²SCAN": -0.19, "HSE06": -0.2, "DD-PBE0": -0.19, "PBEsol": -0.17}, {"member": "Σ5 (210)[001] symmetric tilt boundary", "r²SCAN": -0.16, "HSE06": -0.17, "DD-PBE0": -0.16, "PBEsol": -0.14}, {"member": "Σ3 (112)[1-10] symmetric tilt boundary", "note": "The copies in a grain's middle span 0.20 eV, so it's unlike the perfect crystal, and the zero is rough.", "r²SCAN": -0.26, "HSE06": -0.27, "DD-PBE0": -0.26, "PBEsol": -0.22}], "agreement": {"margin": 0.05, "all methods": {"on_each_member's_sign": {"agree": 4, "disagree": 0, "too_close_to_tell": 1}, "on_each_pair's_order": {"agree": 6, "disagree": 0, "too_close_to_tell": 4}}, "HSE06 against r²SCAN": {"on_each_member's_sign": {"agree": 4, "disagree": 0, "too_close_to_tell": 1}, "on_each_pair's_order": {"agree": 7, "disagree": 0, "too_close_to_tell": 3}, "mean_difference": -0.01, "mean_absolute_difference_as_percent_of_the_mean_size": 6.2, "mean_absolute_difference_in_changes_between_members_as_percent_of_their_mean_size": 0.0}, "DD-PBE0 against r²SCAN": {"on_each_member's_sign": {"agree": 4, "disagree": 0, "too_close_to_tell": 1}, "on_each_pair's_order": {"agree": 7, "disagree": 0, "too_close_to_tell": 3}, "mean_difference": -0.002, "mean_absolute_difference_as_percent_of_the_mean_size": 1.2, "mean_absolute_difference_in_changes_between_members_as_percent_of_their_mean_size": 3.4}, "PBEsol against r²SCAN": {"on_each_member's_sign": {"agree": 4, "disagree": 0, "too_close_to_tell": 1}, "on_each_pair's_order": {"agree": 6, "disagree": 0, "too_close_to_tell": 4}, "mean_difference": 0.02, "mean_absolute_difference_as_percent_of_the_mean_size": 14.8, "mean_absolute_difference_in_changes_between_members_as_percent_of_their_mean_size": 18.6}}}]}